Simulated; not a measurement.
{"formula": "CsCeCdSe3", "space_group": "Cmcm", "property": "relaxed structure and ground state", "method": {"name": "PBE", "program": "dft", "in_general": "The crystal is relaxed with density functional theory in a plane-wave PAW code, using PBE, a GGA functional, with spin. DFT starts from a learned potential's guess (PET-MAD or PET-OMat) where that lies near the starting structure, and from the starting structure too where the guess goes far. A few collinear magnetic orders are tried wherever a moment survives, and the relaxation keeps the starting symmetry unless such an order lowers it. All this is at 0 K, for perfectly ordered crystals, without zero-point energy, spin–orbit coupling, a Hubbard U or long-range dispersion forces."}, "notes": ["Ce's 4f electrons are in the valence. Functionals often place such levels poorly, and we haven't tested PBE on them."], "caution": "Some of these results are doubtful; see the notes after them.", "values": {"volume_Å3_per_atom": 34.86, "density_g_per_cm3": 4.94, "formation_energy_eV_per_atom": -1.356, "band_gap_eV": 0.25, "least_direct_gap_eV": 0.25, "magnetic_order": "ferromagnetic", "net_spin_moment_μB_per_formula_unit": 1.0, "largest_atomic_spin_moment_μB": 1.0}, "structure": {"cell": {"a": 4.447, "b": 16.303, "c": 11.537}, "sites": [["Cs", "4c", 0, 0.2548, 0.25], ["Ce", "4a", 0, 0, 0], ["Cd", "4c", 0, 0.5361, 0.25], ["Se", "4c", 0, 0.9384, 0.25], ["Se", "8f", 0, 0.3815, 0.554]], "relaxed_in": "PBE", "starting_structure": "a measured one from the Crystallography Open Database", "before_relaxation": {"space_group": "Cmcm", "cell": {"a": 4.388, "b": 15.758, "c": 11.424}, "sites": [["Cs", "4c", 0, 0.2578, 0.25], ["Ce", "4a", 0, 0, 0], ["Cd", "4c", 0, 0.5401, 0.25], ["Se", "4c", 0, 0.9396, 0.25], ["Se", "8f", 0, 0.3764, 0.5535]]}}, "measured": ["Measured at 153 K: a = 4.388 Å, b = 15.758 Å and c = 11.424 Å (Mitchell et al., Inorganic Chemistry, 2003; COD 4313789). The relaxed volume is 5.9% larger. In the measured cell, the relaxed fractional coordinates put every atom within 0.09 Å of its measured place."], "notes_on_the_results": {"notes": ["Relaxed CsCeCdSe₃: space group Cmcm, 12 atoms in the primitive cell, 34.86 Å³ per atom, 4.94 g/cm³", "Neighbours: Cs has 8 Se (2 at 3.73, 4 at 3.87 and 2 at 4.07 Å). Ce has 6 Se (4 at 3.01 and 2 at 3.05 Å) [CeSe₆ octahedron, angles 85 to 95°]. Cd has 4 Se (2 at 2.63 and 2 at 2.74 Å) [CdSe₄ tetrahedron, angles 107 to 119°]. Se1 has 2 Cd at 2.74 Å (109° apart), 2 Ce at 3.05 Å and 2 Cs at 3.73 Å. Se2 has 1 Cd at 2.63 Å, 2 Ce at 3.01 Å and 3 Cs (2 at 3.87 and 1 at 4.07 Å). The shortest Ce–Cd distance is 3.69 Å.", "Formation energy: −1.356 eV per atom, from bcc Cs (space group Im-3m), fcc Ce (space group Fm-3m), hcp Cd (space group P6_3/mmc) and trigonal Se (space group P3_121).", "Magnetism: undecided, since the lowest states are too close to rank with confidence. One has opposed spins and no net moment, and the results here are for another, which is ferromagnetic, with a net moment of 1.00 μB per formula unit (μ₀M = 0.056 T). The pairs that Se bridges at over 140° are Ce–Se–Ce at 5.77 Å (142°). The moments within atomic spheres, whose radii are about 0.4 of each atom's shortest bond and so grow with it, are Ce 1.00 μB.", "No state is clearly lower than this one, of those found from ten collinear starts. On the structure relaxed from parallel spins, rougher runs with fewer k-points give the states these energies in meV per Ce, by the share of Ce–Ce pairs that are opposed: all at 4.45 Å, all at 5.77 Å and half at 8.45 Å, −0.2; all at 4.45 Å, half at 5.77 Å and half at 8.45 Å, 0.0; none at 4.45 Å, half at 5.77 Å and none at 8.45 Å, 0.0; none at 4.45 Å, all at 5.77 Å and all at 8.45 Å, 0.0; parallel, 0. With the full k-points, and relaxed only where that promised a gain, the best other state lies 0.1 meV per Ce lower. That is within these runs' error, and here parallel spins are shown. The gap depends on the order: in PBE and on the same k-points, the other state, with opposed spins and no net moment, has a gap that is 0.12 eV wider. The list leaves out further states, from 0.0 up.", "Band gap (PBE): 0.25 eV, direct, at the zone-boundary point k = (0.5, 0.5, 0). Both edges belong to the majority spin. Here k is in the reciprocal axes of the conventional cell."]}, "run_times": {"this_calculation": ["PBE single point, 8 runs (12 atoms): from 13 s (48 k-points, light settings) to 4.5 min (24 k-points, spin-polarised) on 4 vCPUs, summing to 15 min.", "PBE single point, 10 runs (24 atoms, spin-polarised): from 11 s to 2.2 min (both of those: 24 k-points, light settings) on 16 vCPUs, summing to 8.9 min.", "PBE relaxation (12 atoms, 81 k-points, spin-polarised, 7 steps): 67 s on 16 vCPUs (AMD EPYC).", "PBE single point, with its SCF unconverged, 2 runs (24 atoms, 24 k-points, spin-polarised, light settings): 5.2 to 6.7 min each on 4 vCPUs.", "PBE single point with band energies, 2 runs (12 atoms, 144 k-points, spin-polarised): 23 s (bands at 17 k-points) and 30 s (bands at 82 k-points) on 16 vCPUs (AMD EPYC).", "Together these used 4.7 vCPU-hours."]}}